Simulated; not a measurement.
{"formula": "La3Ni2O6", "space_group": "I4/mmm", "property": "Bader charges", "method": {"name": "r²SCAN+U (U = 2.4 eV on Ni), with Bader's analysis of the density", "program": "our DFT code", "known_error": "In our tests on over 100 crystals, our DFT code's and VASP's mean charges of an element differed by 0.01 e in the median, and by about 0.3 e at most, in perchlorates, where our DFT code's match a calculation with all the electrons."}, "notes": ["Sites are numbered by element in the order of the structure's list, and are given only where an element's atoms differ by 0.05 e or more.", "A Bader charge is not an oxidation state: in a salt it's usually smaller, and in an alloy it also counts how the atoms share the space.", "Our own script averages the atoms' charges, and gives any maximum of the density on a bond between two like atoms of a non-metal or metalloid to those atoms.", "The remaining notes are on the crystal's structure and ground state.", "In our tests on oxides, the gap in r²SCAN with a U missed measured ones by 0.5 eV on average, and was about as often too wide as too narrow.", "r²SCAN+U can choose the wrong magnetic order, or give one to a crystal that really has none."], "caution": "The crystal's structure or ground state is in some doubt; see the notes after the results.", "structure": {"cell": {"a": 4.036, "c": 18.999}, "sites": [["La", "2a", 0, 0, 0], ["La", "4e", 0, 0, 0.1834], ["Ni", "4e", 0, 0, 0.4274], ["O", "4d", 0, 0.5, 0.25], ["O", "8g", 0, 0.5, 0.0829]], "relaxed_in": "r²SCAN+U (U = 2.4 eV on Ni)", "starting_structure": "a measured one from the Crystallography Open Database"}, "values": {"mean_charges_e": {"La": 2.1, "Ni": 0.89, "O": -1.34}, "charges_of_unlike_sites_e": {"La1": 2.06, "La2": 2.11}, "mean_basin_volumes_Å3": {"La": 17.8, "Ni": 12.0, "O": 12.9}}, "ground_state": {"method": "r²SCAN+U", "program": "our DFT code", "energy_above_hull_meV_per_atom": 91, "magnetic_order": "antiferromagnetic"}, "notes_on_the_results": {"notes": ["The remaining notes are on the crystal's structure and ground state.", "The lowest calculated mixture of competing phases rests on the fitted energy of Ni, with which that metal's compounds are usually off by 0.1 eV for each of its atoms, and seldom by over 0.3. Alloys and other metal-rich compounds of Ni are left out in r²SCAN+U, and one of them might lower the mixture."]}, "run_times": {"this_property": ["Our DFT code, r²SCAN+U single point with Bader charges (22 atoms, 160 k-points, spin-polarised): 1.9 min on 16 vCPUs (Intel Xeon)."]}}